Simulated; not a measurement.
{"formula": "La2BiO2", "space_group": "I4/mmm", "property": "vacancy", "of": {"defect": "Bi vacancy", "charge": 0}, "method": {"name": "r²SCAN supercell, relaxed in a fixed cell", "program": "dft", "known_error": "In 25 pure metals the vacancy's energy was 0.3 eV from the measured one on average and up to 1.1 eV off; no alloy or metallic compound was checked, and of magnetic compounds only two oxides, whose O vacancies were 0.3 and 0.9 eV too high."}, "notes": ["It is in a supercell of 50 atoms that repeats every 9.6 Å.", "Its cell was run without spin, so no moment was looked for.", "In the compound the chemical potential of Bi is at most its element's, and wherever it is lower, the vacancy costs less by as much.", "The values leave out spin–orbit coupling."], "caution": "Some of these results are doubtful; see the notes after them.", "values": {"formation_energy_with_its_atom_put_in_its_element_eV": 1.02, "the_same_with_no_atom_moved_eV": 1.5, "element_as": "rhombohedral Bi (space group R-3m)", "change_of_net_moment_muB": null}, "structure": {"cell": {"a": 4.078, "c": 14.244}, "sites": [["La", "4e", 0, 0, 0.3352], ["Bi", "2a", 0, 0, 0], ["O", "4d", 0, 0.5, 0.25]], "relaxed_in": "r²SCAN", "starting_structure": "a calculated one from the Materials Project"}, "ground_state": {"method": "r²SCAN", "program": "dft", "energy_above_hull_meV_per_atom": 0, "magnetic_order": "none"}, "notes_on_the_results": {"notes": ["Relaxing moves the nearest atoms: 8 La by 0.05 Å outwards on average; 4 Bi by 0.15 Å inwards on average; 8 O by 0.02 Å inwards on average.", "A learned potential (PET-OMat) gave DFT its first guess. It finds the crystal itself ready to distort, which may be its own error, so it didn't look for other minima, and one may be lower."]}, "run_times": {"this_property": ["The learned potential PET-OMat, relaxations of a supercell with a vacancy (49 atoms, 1 defect position): 34 s on 16 vCPUs (Intel Xeon).", "r²SCAN relaxation in a fixed cell, 2 runs (18 k-points): 2.1 min (50 atoms, 5 steps) and 4.8 min (49 atoms, 6 steps) on 16 vCPUs (AMD EPYC).", "r²SCAN single point, 2 runs (5 atoms): 9 s (180 k-points) and 51 s (1,280 k-points) on 4 vCPUs (Intel Xeon).", "r²SCAN single point, 3 runs: from 29 s (49 atoms, 18 k-points) to 5.1 min (50 atoms, 128 k-points) on 16 vCPUs, summing to 9.6 min.", "Together these used 4.6 vCPU-hours.", "Its runs, timed or not, include those on the perfect crystal, but not any shared ones behind its element's energy."]}}